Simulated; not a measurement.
{"formula": "MnBr2", "space_group": "P-3m1", "property": "relaxed structure and ground state", "method": {"name": "r²SCANh", "program": "dft", "in_general": "The crystal is relaxed with density functional theory in a plane-wave PAW code, using r²SCANh, a hybrid of r²SCAN with a tenth of exact exchange, with spin. DFT starts from a learned potential's guess (PET-MAD or PET-OMat) where that lies near the starting structure, and from the starting structure too where the guess goes far. A few collinear magnetic orders are tried wherever a moment survives, and the relaxation keeps the starting symmetry unless such an order lowers it. All this is at 0 K, for perfectly ordered crystals, without zero-point energy, spin–orbit coupling, a Hubbard U or long-range dispersion forces. Here r²SCAN relaxes each crystal first and searches its magnetic orders. r²SCANh then relaxes it again on a coarser k-mesh, and its energy is corrected to the usual mesh by the change that r²SCAN shows between the two. That leaves an error of about 2 meV per atom in an insulator, and up to 20 in a metal. Where both functionals give a crystal no moments and a gap of over 0.15 eV, and r²SCAN shows that the coarser mesh displaces its structure, that is corrected in the same way."}, "values": {"volume_Å3_per_atom": 28.25, "density_g_per_cm3": 4.21, "formation_energy_eV_per_atom": -1.368, "band_gap_eV": 4.39, "least_direct_gap_eV": 4.43, "magnetic_order": "antiferromagnetic", "net_spin_moment_μB_per_formula_unit": 0.0, "largest_atomic_spin_moment_μB": 4.55}, "structure": {"cell": {"a": 3.876, "c": 6.514}, "sites": [["Mn", "1a", 0, 0, 0], ["Br", "2d", "1/3", "2/3", 0.2311]], "relaxed_in": "r²SCANh", "starting_structure": "a calculated one from the Materials Project", "before_relaxation": {"space_group": "P-3m1", "cell": {"a": 3.871, "c": 6.483}, "sites": [["Mn", "1a", 0, 0, 0], ["Br", "2d", "1/3", "2/3", 0.2321]]}}, "notes_on_the_results": {"notes": ["Relaxed MnBr₂: space group P-3m1, 3 atoms in the primitive cell, 28.25 Å³ per atom, 4.21 g/cm³", "Neighbours: Mn has 6 Br at 2.70 Å [MnBr₆ octahedron]. Br has 3 Mn at 2.70 Å. The shortest Mn–Mn distance is 3.88 Å.", "The strongest bonds, judged by their lengths, form layers, and the shortest contact between those is Br–Br at 4.16 Å.", "DFT ends in this structure both from the starting structure and from a learned potential's guess.", "Formation energy: −1.368 eV per atom, from antiferromagnetic δ-Mn (space group Im-3m, not its usual form) and solid Br₂ (space group Cmce).", "Magnetism: antiferromagnetic, with no net moment. Spins are opposed in 2/3 of the Mn–Mn pairs at 3.88 Å. The moments within atomic spheres, whose radii are about 0.4 of each atom's shortest bond and so grow with it, are Mn ±4.55 μB. r²SCAN searched the magnetic orders from six collinear starts, and its best with opposed spins was then relaxed in r²SCANh, as were parallel spins. In r²SCANh it lies 1.9 meV per Mn below them. In r²SCAN itself, the best order with opposed spins lies 2.8 meV per Mn below parallel spins.", "r²SCAN had relaxed the crystal to 28.11 Å³ per atom.", "Band gap (r²SCANh): 4.39 eV, indirect. The least direct gap is 4.43 eV. That is in the zone of the magnetic cell, which is 4 times as large as the crystal's primitive cell and folds its bands. On this structure r²SCAN's gap is 3.13 eV, and its least direct gap is 3.16 eV."]}, "run_times": {"this_calculation": ["r²SCAN single point, 16 runs (spin-polarised): from 4 s (3 atoms, 144 k-points) to 8 s (12 atoms, 36 k-points, light settings) on 4 vCPUs, summing to 79 s.", "r²SCAN single point (12 atoms, 135 k-points, spin-polarised): 6 s on 16 vCPUs (AMD EPYC).", "r²SCAN relaxation, 4 runs (3 atoms, spin-polarised): from 4 s (75 k-points, 2 steps) to 11 s (576 k-points, 3 steps) on 4 vCPUs, summing to 29 s.", "r²SCAN relaxation, 2 runs (spin-polarised): 18 s (6 atoms, 288 k-points, 6 steps) and 25 s (12 atoms, 144 k-points, 4 steps) on 16 vCPUs.", "r²SCANh single point, 2 runs (spin-polarised): 11 s (3 atoms, 4×4×4 k-mesh) and 25 s (12 atoms, 16 k-points) on 16 vCPUs (AMD EPYC).", "PBEsol+U single point, 2 runs (spin-polarised): 3 s (3 atoms, 36 k-points) and 4 s (12 atoms, 9 k-points) on 4 vCPUs (Intel Xeon).", "r²SCANh single point, 2 runs (spin-polarised): 24 s (3 atoms, 4×4×4 k-mesh) and 2.3 min (12 atoms, 16 k-points) on 16 vCPUs (AMD EPYC).", "r²SCANh relaxation, 2 runs (spin-polarised, 5 steps): 22 s (3 atoms, 4×4×4 k-mesh) and 53 s (12 atoms, 16 k-points) on 16 vCPUs.", "r²SCAN single point with band energies, 3 runs (12 atoms, 135 k-points, spin-polarised): from 8 s (bands at 28 k-points) to 12 s (bands at 67 k-points) on 16 vCPUs (AMD EPYC), summing to 29 s.", "r²SCANh single point with band energies (12 atoms, 18 k-points, bands at 5 k-points, spin-polarised): 24 s on 16 vCPUs (AMD EPYC).", "Together these used 1.8 vCPU-hours."]}}